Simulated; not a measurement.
{"formula": "CaAuGe", "space_group": "Imm2", "property": "Mössbauer parameters", "of": {"nucleus": "197Au"}, "method": {"name": "r²SCAN", "program": "dft", "known_error": "Those of linear gold(I) were 11 to 38% too small, and those of square-planar gold(III) up to 1.9 mm/s off, most of all where the measured one is near zero."}, "notes": ["Spin–orbit coupling is left out, which can move the gradients at and beside Au. In our tests it moved some heavy elements' by next to nothing, and Bi's in Bi₂Se₃ by over half.", "The line was fitted to shifts from −1.47 to +2.45 mm/s, so one outside that range may be further off."], "structure": {"cell": {"a": 4.54, "b": 7.076, "c": 7.831}, "sites": [["Ca", "2a", 0, 0, 0], ["Ca", "2b", 0, 0.5, 0.0655], ["Au", "4d", 0, 0.224, 0.3685], ["Ge", "4d", 0, 0.3096, 0.7009]], "relaxed_in": "r²SCAN", "starting_structure": "a calculated one from the Open Quantum Materials Database"}, "values": {"sites": {"Au": {"isomer_shift_mm_per_s": null, "quadrupole_splitting_mm_per_s": 4.29, "Vzz_1e21_V_per_m2": 40.3, "asymmetry": 0.12, "Vzz_axis": "at 89° to its shortest bond (to Ge)"}}}, "ground_state": {"method": "r²SCAN", "program": "dft", "energy_above_hull_meV_per_atom": 0, "magnetic_order": "none"}, "notes_on_the_results": {"notes": ["The parameters are for atoms at rest. Velocities are for the γ ray of 77.3 keV. The splitting has the sign of eQVzz, for the ground level's tabulated quadrupole moment Q of +547 mb (Stone, IAEA, INDC(NDS)-0833, 2021).", "At Au the isomer shift comes out as +4.01 mm/s.", "By Löwdin's projections in the DFT code, Au's d orbitals hold 9.62 electrons, and dxy + dx²−y² − (dxz + dyz)/2 − dz² is −0.05, with z along the axis of Vzz. These counts move charge from anions to cations, so they compare only between sites with like neighbours, and to about 0.03 electron. A positive imbalance makes Vzz more positive, but uneven p orbitals, which aren't counted, often outweigh it.", "The isomer shift is against a source in Pt, from the density at the nucleus by a straight line that is fitted to the measured shifts of 12 sites. It misses those by nearly a fifth of their range, so the shift isn't given as a value."]}, "run_times": {"this_property": ["r²SCAN single point with electric field gradients (6 atoms, 3,456 k-points): 6.1 min on 4 vCPUs (Intel Xeon).", "r²SCAN single point with electric field gradients on a coarser k-mesh as a check (6 atoms, 1,440 k-points): 62 s on 4 vCPUs (Intel Xeon).", "r²SCAN single point (6 atoms, 768 k-points): 38 s on 4 vCPUs (AMD EPYC).", "Together these used 31 vCPU-minutes."]}}